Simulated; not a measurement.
{"formula": "Cu5Mn2O10", "space_group": "P-1", "property": "magnetic ground state among collinear orders", "method": {"name": "r²SCAN+U (U = 1.7 eV on Mn)", "program": "dft", "known_error": "On oxides and halides with a U in our tests, it told rightly whether a magnet has a net moment or is an antiferromagnet in 158 of 184, missed measured ordered moments by 0.3 μB on average, and gave an order to 10 of 11 that really have none. Its competing phases and elements may have used one too. Put on one zero, their energies agreed within 0.13 meV per atom in nine of ten, but about one magnetic run in fifty ended in another state."}, "notes": ["The moments are spins alone, and a site's is that within a sphere whose radius is about 0.4 of its atom's shortest bond.", "A label such as Cu1 counts that element's sites, in the structure's order.", "r²SCAN binds monovalent Cu in oxides too weakly against divalent Cu and the metal, by about 0.1 eV for each Cu atom in our test against measurement. So it makes Cu₂O unstable against CuO and Cu, though the real one is stable."], "caution": "Some of these results are doubtful; see the notes after them.", "values": {"magnetic_order": "antiferromagnetic", "kind_of_order_is_decided_in_this_method": true, "net_moment_μB_per_formula_unit": 0.0, "site_moments_μB": {"Cu1": [0.56, -0.56], "Cu2": [0.57, -0.57], "Cu3": [0.58, -0.58], "Mn": [1.54, -1.54], "O2": [0.07, -0.07], "O3": [0.1, -0.1], "O4": [0.17, -0.17], "O5": [0.05, -0.05]}, "list_of_orders": [{"order": "the ground state's order (spins opposed in none of the Cu1–Cu3 pairs at 2.79 Å, all of the Cu3–Cu3 pairs at 2.98 Å, all of the Cu2–Cu2 pairs at 3.00 Å, all of the Cu3–Mn pairs at 3.04 Å, none of the Cu2–Mn pairs at 3.08 Å and all at 3.34 Å)", "energy_meV_per_magnetic_atom": -36}, {"order": "spins opposed in half of the Cu1–Cu3 pairs at 2.79 Å, all of the Cu3–Cu3 pairs at 2.98 Å, none of the Cu2–Cu2 pairs at 3.00 Å, all of the Cu3–Mn pairs at 3.04 Å, all of the Cu2–Mn pairs at 3.08 Å and all at 3.34 Å", "energy_meV_per_magnetic_atom": -19.2}, {"order": "spins opposed in none of the Cu1–Cu3 pairs at 2.79 Å, none of the Cu3–Cu3 pairs at 2.98 Å, all of the Cu2–Cu2 pairs at 3.00 Å, all of the Cu3–Mn pairs at 3.04 Å, half of the Cu2–Mn pairs at 3.08 Å and half at 3.34 Å", "energy_meV_per_magnetic_atom": -12.8}, {"order": "spins opposed in all of the Cu1–Cu3 pairs at 2.79 Å, all of the Cu3–Cu3 pairs at 2.98 Å, all of the Cu2–Cu2 pairs at 3.00 Å, all of the Cu3–Mn pairs at 3.04 Å, none of the Cu2–Mn pairs at 3.08 Å and all at 3.34 Å", "energy_meV_per_magnetic_atom": -12.8}, {"order": "Cu opposed to Mn (spins opposed in none of the Cu1–Cu3 pairs at 2.79 Å, none of the Cu3–Cu3 pairs at 2.98 Å, none of the Cu2–Cu2 pairs at 3.00 Å, all of the Cu3–Mn pairs at 3.04 Å, all of the Cu2–Mn pairs at 3.08 Å and all at 3.34 Å)", "energy_meV_per_magnetic_atom": -10.4}, {"order": "spins opposed in none of the Cu1–Cu3 pairs at 2.79 Å, none of the Cu3–Cu3 pairs at 2.98 Å, none of the Cu2–Cu2 pairs at 3.00 Å, none of the Cu3–Mn pairs at 3.04 Å, all of the Cu2–Mn pairs at 3.08 Å and all at 3.34 Å", "energy_meV_per_magnetic_atom": 0}]}, "structure": {"cell": {"a": 5.219, "b": 5.29, "c": 7.739, "alpha": 91.47, "beta": 97.78, "gamma": 110.62}, "sites": [["Cu", "1a", 0, 0, 0], ["Cu", "2i", 0.2418, 0.1246, 0.6447], ["Cu", "2i", 0.4322, 0.7292, 0.9229], ["Mn", "2i", 0.1392, 0.4481, 0.2928], ["O", "2i", 0.1195, 0.1624, 0.3991], ["O", "2i", 0.1624, 0.4936, 0.7413], ["O", "2i", 0.2333, 0.38, 0.0935], ["O", "2i", 0.3075, 0.0328, 0.8842], ["O", "2i", 0.3876, 0.7243, 0.3872]], "relaxed_in": "r²SCAN+U (U = 1.7 eV on Mn)", "starting_structure": "a calculated one from the Open Quantum Materials Database"}, "ground_state": {"method": "r²SCAN+U", "program": "dft", "energy_above_hull_meV_per_atom": 162}, "notes_on_the_results": {"notes": ["By their coarse meshes of k-points, the list's energies can be several meV off.", "Spins are parallel out to 2.88 Å, and opposed in all of the Cu3–Cu3 pairs at 2.99 Å and in all of the Cu2–Cu2 pairs at 3.02 Å.", "This is the lowest state found from 54 collinear starts. The list's distances and energies, per Cu or Mn atom, are from rougher runs with fewer k-points, on the structure relaxed from parallel spins. With the two compared states relaxed and with the full k-points, this state lies 39 meV per Cu or Mn atom below the state that parallel spins led to. Some spins of a parallel start turned over by themselves, so there is no relaxed parallel state to compare with. One of the rougher runs did end with its spins parallel on Cu2, Cu3 and Mn with Cu1 and the smaller Cu2 opposed, at +9.1 on the list's scale. The list leaves out further states, from −12.5 up.", "The electrons with a U may settle in several states, and this is the lowest that a search found in this cell.", "The crystal has moments on Cu, which has no U, and in our tests on such compounds the gap in r²SCAN+U was typically a third of HSE06's."]}}